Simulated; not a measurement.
{"formula": "K2AgSb", "space_group": "Cmcm", "property": "point defect", "of": {"defect": "C on Sb's site"}, "method": {"name": "HSE06 supercell at one k-point, with the atoms held where r²SCAN+rVV10 left them after a search in PBEsol, and corrected for its size", "program": "VASP 6.6.1, with our DFT code for the band gap and the permittivities, and pydefect 0.10.1 for the correction"}, "notes": ["Charges from +3 to −1 were calculated, in a supercell of 48 atoms whose images lie 10.4 Å apart. There, at one mean-value k-point, away from Γ, VASP relaxed 19 defect structures with PBEsol, and then, with r²SCAN+rVV10, the best at each charge that the defect held. A relaxation stops, often at its first step in the second functional, once it is predicted to gain under 4 meV more in the first or 8 meV in the second, and that gain is counted. One that runs out of steps may have up to 50 meV left. The size correction (after Kumagai and Oba) uses a static permittivity of 7.6 to 12.8 by axis.", "Each charge's spin was chosen at a k-point that splits degenerate levels, and in PBEsol unless another came close there, so a higher one may be the true one. Only the nearest neighbours are listed, so longer bonds may be left out.", "The remaining notes are on the crystal's structure and ground state.", "The gap in r²SCAN+rVV10 is typically 20 to 30% too narrow, by our tests."], "values": {"host_band_gap_eV": 1.7, "stable_charges": [1, 0, -1], "transition_levels": [{"charges": "+1/0", "above_valence_band_eV": 0.57, "below_conduction_band_eV": 1.12}, {"charges": "0/-1", "above_valence_band_eV": 1.45, "below_conduction_band_eV": 0.25}]}, "structure": {"cell": {"a": 10.384, "b": 8.283, "c": 6.199}, "sites": [["K", "8g", 0.1719, 0.3526, 0.25], ["Ag", "4a", 0, 0, 0], ["Sb", "4c", 0, 0.7338, 0.25]], "relaxed_in": "r²SCAN+rVV10", "starting_structure": "a measured one from the Crystallography Open Database"}, "ground_state": {"method": "r²SCAN+rVV10", "program": "our DFT code", "energy_above_hull_meV_per_atom": 0, "magnetic_order": "none"}, "notes_on_the_results": {"notes": ["VASP then ran HSE06 on five of the defect's structures and on the perfect cell, with the atoms held. Those are the states that were stable in r²SCAN or might become so, and the hybrid hasn't tested any other charge. The valence-band top is the perfect cell's highest level, moved by r²SCAN's step from its k-point to the true top, and the gap of 1.7 eV is HSE06's by our DFT code. These values leave out spin–orbit coupling, which narrows the ground state's gap by 0.03 eV.", "As the Fermi level rises through the gap, the defect's charge goes from +1 to 0, then −1. (+1/0) lies 0.57 eV above the valence-band top and 1.12 eV below the conduction-band bottom. (0/−1) lies 1.45 eV above the valence-band top and 0.25 eV below the conduction-band bottom.", "Counting from the valence-band top, the study from r²SCAN+rVV10's energies, in the same gap, has (+1/0) at 0.48 eV; (0/−1) at 1.36 eV.", "At a charge of −1, it has 2 Ag at 2.11 Å and 7 K at 3.28 to 3.73 Å, where Sb had 2 Ag at 2.70 Å and 8 K at 3.55 to 3.65 Å (of which 1 K is now 3.89 Å away), and lies 0.4 Å off the site. At a charge of 0, with one unpaired electron and 66% of the atoms' spin on one C, it has 2 Ag at 2.12 Å and 6 K at 3.14 to 3.72 Å, where Sb had 2 Ag at 2.70 Å and 8 K at 3.55 to 3.65 Å (of which 2 K are now 3.94 to 4.13 Å away), and lies 0.5 Å off the site. At a charge of +1, with two unpaired electrons and 62% of the atoms' spin on one C, it has 2 Ag at 2.05 Å and 2 K at 3.27 Å, where Sb had 2 Ag at 2.70 Å and 8 K at 3.55 to 3.65 Å (of which 6 K are now 3.85 to 4.51 Å away), and lies 0.8 Å off the site.", "The remaining notes are on the crystal's structure and ground state.", "The crystal's relaxation began in space group C222_1 with 8 atoms in the primitive cell, and ended within 0.03 Å of the higher symmetry of space group Cmcm."], "on_the_method": {"known_error": "Only two deep acceptors' levels were checked, which were 0.06 and 0.13 eV deeper than measured."}}, "run_times": {"this_property": ["Our DFT code, r²SCAN single point, 2 runs (8 atoms): 9 s (36 k-points) and 12 s (144 k-points) on 4 vCPUs (AMD EPYC).", "Our DFT code, r²SCAN single point with band energies, 2 runs (8 atoms, 36 k-points): 9 s (bands at 32 k-points) and 15 s (bands at 67 k-points) on 4 vCPUs (AMD EPYC).", "Our DFT code, HSE06 single point with band energies (8 atoms, 64 k-points, bands at 2 k-points): 79 s on 16 vCPUs (AMD EPYC).", "Our DFT code, r²SCAN single point with band energies (8 atoms, 105 k-points, bands at 4 k-points): 13 s on 4 vCPUs (AMD EPYC).", "Our DFT code, r²SCAN DFPT Γ-point phonons, permittivity and Born charges with their ground state (8 atoms, 72 k-points, 252-point k-mesh for the density and further k-points of its own for the field's response): 79 s on 16 vCPUs (AMD EPYC).", "pydefect, finite-size charge corrections, 28 runs: 2 to 3 s each on 4 vCPUs (AMD EPYC), summing to 63 s.", "Its runs, timed or not, include those on the perfect crystal, and the semilocal search for the defect's structures."]}}